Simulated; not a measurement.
{"formula": "CsIO3", "space_group": "R3m", "property": "lattice thermal conductivity", "of": {"temperature_K": 300}, "method": {"name": "the phonons' Boltzmann equation with three-phonon, four-phonon and isotope scattering, and wave-like tunnelling between branches, on forces from r²SCAN", "program": "The DFT code, phono3py 4.13 and FourPhonon 1.3, with our own scripts for the force constants", "known_error": "In our test of r²SCAN near 300 K on 7 crystals with such strongly damped phonons, it was typically a factor of 1.4 from the measured value, and mostly too low."}, "notes": ["The crystal is taken as perfectly ordered, and any mixing of its elements on one kind of site, as in a solid solution, would usually lower the conductivity, and greatly if their masses differ widely.", "The conductivity is a mean over directions, for the perfect lattice as it is at 0 K, whether or not that survives to this temperature.", "The force constants were fitted to the forces in 166 randomly displaced supercells, with Born charges found by perturbation theory with r²SCAN.", "The strongest bonds set the cubic forces' share, which says little of a loosely held atom.", "The carriers' medians are weighted by the heat that each mode carries, and that of the free path needn't be the product of the other two. These medians follow whichever modes still carry the heat, so more scattering can raise them.", "Branches are counted from the lowest at each wavevector.", "The phonons' mesh has 3,267 wavevectors, and a listed mode's share of the heat is that of all its equivalent wavevectors together. The modes nearest Γ also stand for the longer waves that the mesh misses, so their shares, and those of the lowest frequencies, depend on the mesh. The four-phonon rates are sampled at random, so the lifetime and share of a mode that is scattered mostly that way can be far off.", "Tunnelling between branches is in the conductivity, and is left out of the shares of the heat and of the medians.", "The grains' walls are taken to scatter every phonon. The values by axis within one grain have the bulk crystal's tunnelling.", "Wavevectors q are in the reciprocal axes of the conventional cell.", "The values leave out spin–orbit coupling.", "The remaining notes are on the crystal's structure and ground state.", "The gap in r²SCAN is typically 20 to 30% too narrow, by our tests.", "With spin–orbit coupling a gap in r²SCAN is usually too narrow, so it needn't be nearer the real one than the gap without."], "caution": "Some of these results are doubtful; see the notes after them.", "values": {"conductivity_W_per_m_K": 1.1, "conductivity_by_axis_W_per_m_K": {"a": 1.1, "b": 1.1, "c": 1.0}, "isotopically_pure_conductivity_W_per_m_K": 1.1, "conductivity_in_100_nm_grains_W_per_m_K": 0.96, "conductivity_by_axis_within_one_100_nm_grain_W_per_m_K": {"a": 1.0, "b": 1.0, "c": 0.85}, "frequency_below_which_heat_is_carried_in_100_nm_grains_cm-1": {"50%": 45, "90%": 154}, "percent_of_heat_by_the_lowest_three_branches_in_100_nm_grains": 78, "lattice_thermal_diffusivity_mm2_per_s": 0.67, "isochoric_heat_capacity_MJ_per_m3_K": 1.66, "heat_carriers": {"median_free_path_nm": 8.7, "median_speed_km_per_s": 1.6, "median_lifetime_ps": 4.3, "percent_of_heat_capacity_that_carries_half_the_heat": 2.1}, "frequency_below_which_heat_is_carried_cm-1": {"50%": 42, "90%": 142}, "percent_of_heat_by_frequency_cm-1": {"0 to 50": 65, "50 to 100": 23, "100 to 150": 3, "150 to 200": 1, "200 to 250": 0, "250 to 300": 0, "300 to 350": 3, "350 to 400": 5, "over 400": 1}, "percent_of_heat_by_branch": {"1": 28, "2": 25, "3": 28, "4": 3, "5": 3, "6": 1, "7 to 15": 12}, "modes_that_carry_the_most_heat": [{"branch": 3, "at": "q = (1/11, 0, 0)", "equivalent_wavevectors": 6, "frequency_cm-1": 16, "speed_km_per_s": 3.1, "lifetime_ps": 20, "percent_of_heat": 2.5}, {"branch": 3, "at": "q = (1/11, 0, 1/9)", "equivalent_wavevectors": 6, "frequency_cm-1": 22, "speed_km_per_s": 3.0, "lifetime_ps": 25, "percent_of_heat": 2.5}, {"branch": 2, "at": "q = (1/11, 0, 0)", "equivalent_wavevectors": 6, "frequency_cm-1": 10, "speed_km_per_s": 1.9, "lifetime_ps": 46, "percent_of_heat": 2.2}, {"branch": 3, "at": "q = (0, 0, 1/9)", "equivalent_wavevectors": 2, "frequency_cm-1": 14, "speed_km_per_s": 3.0, "lifetime_ps": 48, "percent_of_heat": 1.9}, {"branch": 3, "at": "q = (0, 1/11, 1/9)", "equivalent_wavevectors": 6, "frequency_cm-1": 23, "speed_km_per_s": 3.2, "lifetime_ps": 14, "percent_of_heat": 1.6}, {"branch": 1, "at": "q = (1/11, 0, 0)", "equivalent_wavevectors": 6, "frequency_cm-1": 9, "speed_km_per_s": 1.9, "lifetime_ps": 32, "percent_of_heat": 1.5}, {"branch": 3, "at": "q = (1/11, 1/11, 1/9)", "equivalent_wavevectors": 12, "frequency_cm-1": 32, "speed_km_per_s": 3.0, "lifetime_ps": 6.6, "percent_of_heat": 1.1}, {"branch": 2, "at": "q = (0, 0, 1/9)", "equivalent_wavevectors": 2, "frequency_cm-1": 8, "speed_km_per_s": 1.8, "lifetime_ps": 75, "percent_of_heat": 1.0}], "heat_capacity_weighted_anharmonic_linewidth_percent_of_frequency": 6.0, "that_linewidth_without_four_phonon_scattering_percent": 3.1, "cubic_forces_at_classical_thermal_displacements_percent_of_harmonic": 18, "four_phonon_percent_of_heat_carrying_phonons_scattering": 19, "tunnelling_percent_of_conductivity": 9}, "structure": {"cell": {"a": 6.632, "c": 8.122}, "sites": [["Cs", "3a", 0, 0, 0], ["I", "3a", 0, 0, 0.4823], ["O", "9b", 0.1399, 0.8601, 0.3787]], "relaxed_in": "r²SCAN", "starting_structure": "a calculated one from the Open Quantum Materials Database"}, "ground_state": {"method": "r²SCAN", "program": "dft", "energy_above_hull_meV_per_atom": 0, "magnetic_order": "none"}, "notes_on_the_results": {"notes": ["The conductivity would be 43% higher without four-phonon scattering, and unchanged in the relaxation-time approximation. The rise without four-phonon scattering is more than those collisions' share suggests, partly since it rests on modes with little other scattering, which are sampled coarsely.", "Our own correction for the longest sound waves, which phono3py's mesh samples poorly, gives 7% of the conductivity.", "Tunnelling isn't calculated again for the mean values without four-phonon scattering, with one isotope of each element and in grains, but is held at 0.10 W/(m K).", "By the fitted force constants, the lowest optical mode at Γ is 79 cm⁻¹, moving the atoms mostly along c, with 57% of its kinetic energy on Cs, 31% on I and 12% on O; and the lowest mode of the waves that double the cell, at q = (0, 1/2, 1), is 46 cm⁻¹, moving the atoms mostly perpendicular to c, with 60% of its kinetic energy on Cs, 24% on I and 16% on O.", "At 300 K its phonons are strongly damped. Heat then also shifts their frequencies, which is left out, and can change the value by a third or more.", "A separate calculation of its harmonic spectrum, by frozen waves, found no imaginary mode at its own wavevectors."]}, "run_times": {"this_property": ["Drawing of randomly displaced supercells: 1 s on 4 vCPUs (AMD EPYC).", "r²SCAN single point, 168 runs: from 8 s (20 atoms, 6 k-points) to 33 s (30 atoms, 12 k-points) on 4 vCPUs (AMD EPYC), summing to 43 min.", "r²SCAN single point, 2 runs (30 atoms, 18 k-points): 13 s each on 16 vCPUs (AMD EPYC).", "r²SCAN DFPT permittivity and Born charges with their ground state (5 atoms, 108 k-points, further k-points of its own for the field's response): 15 s on 4 vCPUs (AMD EPYC).", "phono3py and FourPhonon, phonon Boltzmann transport with three-phonon scattering and randomly sampled four-phonon processes, after a fit of force constants to given forces (5 atoms, 3,267 three-phonon q-points): 4.0 min on 16 vCPUs (Intel Xeon).", "Together these used 4.1 vCPU-hours."]}}